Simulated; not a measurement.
{"formula": "Hf4O", "space_group": "Cmce", "property": "orbital make-up of the electronic states", "method": {"name": "r²SCAN, with Löwdin's projections of the states", "program": "our DFT code", "known_error": "In our tests on 61 crystals, our DFT code and VASP agreed within 0.05 eV on a centre and 1 point on a share nine times in ten, but another choice of orbitals often changes a share by 10 to 60% of itself, and typically moves a centre by 0.1 eV, or by 0.3 for an early metal's d and 0.7 for a metal's p."}, "notes": ["Our DFT code projects the states on free atoms' orbitals, made orthogonal by Löwdin's method, and our own script averages over energy, so counts and shares are approximate.", "A shell's centre is the mean energy of the middle 80% of its filled states, over all its element's atoms, and its marks are the means around their 10% and 90% points. Its count includes its share of the bonds, so a formally empty shell has one too.", "What a shell has below the lowest energy that is counted, as in the 2s bands of N, O and F, is left out, so its count can be short.", "Energies are from the Fermi level, and states are counted down to −12 eV. A shell may have gaps between its marks, so its centre is a mean and needn't be a level. Weight in a distant band can pull a mark far out, and the centre too.", "Densities of states are of both spins, and are converged to about 5%, except beside narrow peaks and in dips. Those at the Fermi level are averaged over about 0.1 eV, so beside a steep edge they take in its tail.", "The rest of the states lies in shells that aren't named, such as most elements' outer s, or in no orbital, as between the atoms. Most metals' empty p shells aren't projected on, so their neighbours' counts and shares take in part of that weight.", "These states are calculated without spin–orbit coupling, which would split Hf 5d."], "values": {"filled_shells": {"Hf 5d": {"electrons_per_atom": 2.9, "centre_eV": -1.82, "lower_mark_eV": -5.4, "upper_mark_eV": -0.5}, "O 2p": {"electrons_per_atom": 4.8, "centre_eV": -7.58, "lower_mark_eV": -8.2, "upper_mark_eV": -5.4}}, "states_at_the_fermi_level_per_eV_per_atom": 0.43, "mean_states_per_eV_per_atom_in_ranges_from_the_fermi_level": {"−1.5 to 0 eV": 0.76, "−0.3 to 0 eV": 0.51, "0 to 0.3 eV": 0.48, "0 to 1.5 eV": 0.74}, "shares_at_the_fermi_level_percent": {"Hf 5d": 88, "O 2p": 1, "the rest": 10}, "states_at_the_fermi_level_per_eV_per_atom_of_its_element": {"Hf 5d": 0.48, "O 2p": 0.026}}, "structure": {"cell": {"a": 6.432, "b": 11.178, "c": 5.075}, "sites": [["Hf", "8e", 0.25, 0.0806, 0.25], ["Hf", "8f", 0, 0.1674, 0.7457], ["O", "4a", 0, 0, 0]], "relaxed_in": "r²SCAN", "starting_structure": "a calculated one from the Alexandria database"}, "ground_state": {"method": "r²SCAN", "program": "our DFT code", "energy_above_hull_meV_per_atom": 8, "magnetic_order": "none"}, "notes_on_the_results": {"notes": ["Within 1.5 eV of the Fermi level the density of states, per eV and atom and averaged over about 0.1 eV, is highest (1.16) at the lower end of that range. Within 1.5 eV of the Fermi level it is lowest (0.43) at the Fermi level.", "The remaining notes are on the crystal's structure and ground state.", "Another structure of this formula, one built by analogy with a form of Zr₄O, in space group R-3, lies 5 meV per atom below the crystal."]}, "run_times": {"this_property": ["Our DFT code, r²SCAN single point with density of states (10 atoms, 7×7×7 k-mesh, 1,872-point k-mesh for the density of states): 52 s on 16 vCPUs (AMD EPYC)."]}}